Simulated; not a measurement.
{"formula": "Rb2LiGaBi2", "space_group": "Ibam", "property": "band gap", "method": {"name": "HSE06, without phonons or spin–orbit coupling, but for the values that name the coupling", "program": "dft", "known_error": "In our tests on 56 compounds of Tl, Pb or Bi, HSE06 without spin–orbit coupling missed the measured gap by 0.5 eV on average, and was usually too wide."}, "notes": ["The change that spin–orbit coupling makes to the gap is from HSE06 made self-consistent with it.", "The gap with the coupling is the one to compare with measurement.", "In our tests on 16 gaps under 4 eV, HSE06 with the coupling was 0.2 eV narrower than measured on average, and it can be 1 eV narrower in an ionic crystal.", "Coordinates of k are in the reciprocal axes of the conventional cell.", "The remaining notes are on the crystal's structure and ground state.", "The ground state's two gaps alone don't show whether spin–orbit coupling has inverted the bands."], "caution": "Some of these results are doubtful; see the notes after them.", "structure": {"cell": {"a": 6.976, "b": 16.462, "c": 7.031}, "sites": [["Rb", "8j", 0.238, 0.1676, 0], ["Li", "4a", 0, 0, 0.25], ["Ga", "4b", 0.5, 0, 0.25], ["Bi", "8j", 0.2281, 0.4065, 0]], "relaxed_in": "r²SCAN+rVV10", "starting_structure": "a calculated one from the Alexandria database"}, "values": {"band_gap_eV": 0.79, "gap_type": "indirect, but nearly direct", "valence_top_at": "zone-boundary point k = (0, 1, 0)", "conduction_bottom_at": "Γ", "least_direct_gap_eV": 0.82, "least_direct_gap_at": "zone-boundary point k = (0, 1, 0)", "band_gap_with_spin_orbit_eV": 0.19, "least_direct_gap_with_spin_orbit_eV": 0.22}, "ground_state": {"method": "r²SCAN+rVV10", "program": "dft", "energy_above_hull_meV_per_atom": 0, "band_gap_eV": 0.56, "band_gap_with_spin_orbit_eV": 0.05, "magnetic_order": "none"}, "notes_on_the_results": {"notes": ["In so narrow a gap the coupling may have inverted the bands, which this calculation doesn't check."]}, "run_times": {"this_property": ["HSE06 single point with band energies, 3 runs (12 atoms): from 20 s (9 k-points, bands at 6 k-points) to 60 s (48 k-points, bands at 3 k-points) on 16 vCPUs (Intel Xeon), summing to 1.9 min.", "HSE06+SOC single point with band energies, 3 runs (12 atoms, 3×3×3 k-mesh): from 91 s (bands at 1 k-point) to 2.5 min (bands at 4 k-points) on 32 vCPUs (Intel Xeon), summing to 5.9 min.", "Together these used 3.6 vCPU-hours."]}}